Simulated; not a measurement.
{"formula": "WCo3", "space_group": "P6_3/mmc", "property": "dilute substitutional solute", "of": {"solute": "In"}, "method": {"name": "r²SCAN supercell, relaxed in a fixed cell and corrected for its strain", "program": "dft", "known_error": "In pure non-magnetic metals, plain r²SCAN missed 22 measured heats of solution by 0.13 eV on average and up to 0.5, 32 changes of volume by 0.6 Å³ and up to 3.8, with transition metals' the worst, and 18 bindings with a vacancy by 0.07 eV and up to 0.2, and all three heats at saturation were 0.3 to 0.7 eV too high; no compound was checked; no magnet was checked in this functional."}, "notes": ["One atom of In took the place of one of W or Co in an antiferromagnetic supercell of 64 atoms that repeats every 9.7 Å, and the atoms were relaxed in the fixed cell. Each of three unlike sites was calculated.", "The values leave out spin–orbit coupling.", "The remaining notes are on the crystal's structure and ground state.", "r²SCAN puts the magnetic metals Cr, Fe and Co too low in energy beside many of their compounds, so one that has been made can seem unstable, most of all where that element is among its competing phases.", "A non-collinear magnetic order, of which none was calculated, may be lower.", "r²SCAN can give a metal moments that are too large, or that the real one lacks, and can choose the wrong order."], "caution": "The crystal's structure or ground state is in some doubt; see the notes after the results.", "values": {"replaces": "W", "heat_of_solution_from_its_element_eV": 1.4, "chemical_potential_of_the_replaced_atom_for_that_heat_from_its_element_eV": 0.0, "heat_of_solution_at_saturation_eV": 1.42, "change_of_volume_Å3_per_solute_atom": 5.3}, "structure": {"cell": {"a": 5.071, "c": 4.131}, "sites": [["W", "2c", "1/3", "2/3", 0.25], ["Co", "6h", 0.8373, 0.6746, 0.25]], "relaxed_in": "r²SCAN", "starting_structure": "a measured one from the Crystallography Open Database"}, "ground_state": {"method": "r²SCAN", "program": "dft", "energy_above_hull_meV_per_atom": 88, "magnetic_order": "antiferromagnetic"}, "notes_on_the_results": {"notes": ["Its heat of solution on W is 1.40 eV, counted from tetragonal In (space group I4/mmm). By these energies the host lies above a mixture of other phases, and so can't grow in equilibrium. The conditions that those would set stand in for its growth, with a chemical potential, counted from the element at 0 K, of 0.00 eV for W. The heat would be 1.84 eV on Co and 1.84 eV on Co. At saturation the heat on W is 1.42 eV, with chemical potentials, counted from the elements at 0 K, of −0.02 eV for In and 0.00 eV for W, in equilibrium with elemental Co, elemental W and solid CoIn₃ from the Materials Project. The higher the heat at saturation, the less dissolves. The host lies 88 meV per atom above its competing phases of other formulas, and is taken as level with them for the chemical potentials, which is a convention: setting them by the host and some of those phases could move a heat by many times that much.", "With the In on W, relaxing moves the nearest atoms: 12 Co by 0.05 Å outwards. The In stays on the site, and as nearest neighbours has 12 Co at 2.58 to 2.61 Å. By the cell's stress and the host's bulk modulus, each atom of In would swell the crystal by 5.3 Å³, or 46% of a mean atom's volume. For the fixed cell's strain, 0.02 eV has been taken off its energy there. The In itself has next to no moment. The cell has a net moment of 0.53 μB.", "On Co the In would change the volume by +9.7 Å³, and has 8 Co at 2.51 to 2.66 Å and 4 W at 2.68 to 2.75 Å. On Co it would change the volume by +9.3 Å³, and has 8 Co at 2.51 to 2.65 Å and 4 W at 2.69 to 2.75 Å.", "No site between the atoms was calculated. Each cell was relaxed again after the In had been pushed 0.3 Å off its place, so that no symmetry could hold it. That gained no more than 0.02 eV. A lower form may still have been missed. Zero-point motion and the entropy of vibrations are left out.", "The remaining notes are on the crystal's structure and ground state.", "In its magnetic order, a distortion strains the crystal by up to 0.6% and shifts atoms by up to 0.01 Å, which is averaged out in the structure that is given."]}, "run_times": {"this_property": ["Choice of a supercell: 3 s on 16 vCPUs (AMD EPYC).", "r²SCAN single point, 3 runs (16 atoms, 864 k-points, spin-polarised): 26 to 31 s each on 16 vCPUs (AMD EPYC), summing to 86 s.", "r²SCAN single point, 3 runs (64 atoms, 6×6×6 k-mesh, spin-polarised): 5.6 to 6.5 min each on 32 vCPUs (AMD EPYC), summing to 18 min.", "r²SCAN relaxation in a fixed cell, 9 runs (64 atoms, 3×3×3 k-mesh, spin-polarised): from 2.2 min (4 steps) to 6.0 min (5 steps) on 16 vCPUs (AMD EPYC), summing to 33 min.", "Together these used 19 vCPU-hours.", "Its runs, timed or not, include those on the perfect crystal, but not any shared ones behind its elements' energies and its competing phases."]}}